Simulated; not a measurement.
{"subject": "Diffusion of one Ti adatom on bare InP(110)", "series": ["Adatoms on bare InP(110), in which the adatom changes", "Ti adatoms on bare faces of compounds and semiconductors, in which the substrate changes"], "substrate": "The cell has In₃₀P₃₀ and one adatom, in 12.49 × 11.77 Å at 90°, and is 24.3 Å high. The slab was cut from the bulk crystal, with 5 atomic layers and a bare, relaxed back. The lowest 2 are held. Its lattice constants are r²SCAN+rVV10's. The clean slab was relaxed in each semilocal method, also from one random shake, which found nothing lower by over 0.02 eV.", "method": {"r²SCAN+rVV10": "Plane-wave PAW in the DFT code, with a cutoff of 450 eV (the middle of a smooth one), 2 × 2 k-points shifted off Γ, Gaussian smearing of 0.01 eV extrapolated to zero, and a dipole correction. Spin is collinear, with a free moment. Each site and saddle is converged to 0.03 eV/Å on DFT's own forces, and each saddle's DFT curvature along its path is negative or nearly zero, unless a doubt says otherwise. Forces had an SCF tolerance of 1e-6 eV an atom, which is looser than the default. Each energy had the default, and the program's search for lower electronic states.", "rev-vdW-DF2": "Converged in the same way in the same cell, with a cutoff of 420 eV. Its points began at r²SCAN+rVV10's, and it had no search of its own for other sites or paths.", "PBEsol": "Converged in the same way in the same cell, with a cutoff of 420 eV. Its points began at r²SCAN+rVV10's, and it had no search of its own for other sites or paths.", "HSE06+D3(BJ)": "Single points on r²SCAN+rVV10's structures, at 420 eV, with the search for lower electronic states. D3 has its published weights, under which its coefficients can jump along a path, so the barriers are HSE06's without it. Only each route's highest saddle was repeated.", "search": "The learned potential PET-MAD-S v1.6.0, corrected to this case's 48 r²SCAN+rVV10 points, proposed the structures. From 17 unlike places it found 3 sites and traced 4 paths between sites. Exchange with the surface's atoms isn't covered. Every energy here is DFT's, but which sites a saddle joins, and the stability of each point in other directions, rest on that corrected potential. Further rounds let routes stop at minima beneath the surface that lie above the lowest site, but DFT converged no lower route, so the sites and routes are the earlier rounds'.", "left_out": "The energies have no zero-point or thermal part, and no spin–orbit coupling. The cell is neutral, and the surface has no defects but those named."}, "known_errors": ["Against 87 measured barriers on flat faces, mostly of metals, r²SCAN+rVV10's median error is 26% (0.08 eV), more often too high than too low, which misses our mark of 20%. Between cases that share an adatom or a substrate and differ by over 0.1 eV, it has the right order in 169 of 186 pairs, with a mean error of 47% of the mean difference. The measurements have errors too, and those of different laboratories sometimes differ severalfold. Only 9 of them aren't on metals (Ge(001), Si(001), TiO2(110), graphene), and there the median error is 31% (0.09 eV), or 26% in PBEsol.", "Against 26 measured adsorption energies of metal atoms, nearly all on metals, r²SCAN+rVV10's median error is 26% (0.53 eV; always guessing the measured median gives 15%), and it binds too strongly in 21. That misses our mark of 10%.", "A harder search from other starts, begun on another potential, was made for 19 random cases of this sort (4 slower ones, on the less symmetric faces above all, had not ended, and may do worse). It changed 1 of 18 barriers by over 0.03 eV (+0.12 eV), and 3 more had a value in only one of the searches. Rearranged structures are only met by chance, and it met one over 0.1 eV below the usual search's lowest in 4 of those cases. In one its lowest site was 0.1 eV (3%) lower.", "Thicker or wider slabs of this sort weren't tried with an adatom."], "meanings": "An adsorption energy is from the clean slab and the free atom, and is negative where the atom binds. A barrier for hopping is the highest saddle on the lowest route that was found from the adatom's lowest site to a copy of it, less that site's energy. A structure counts as rearranged, and not as a site, if an atom of the slab has left its place, or if the adatom lies over 2 Å below where it would touch the slab from above (by covalent radii).", "doubts": ["Some of these results are doubtful; see the notes after them."], "energies_eV": {"barrier for hopping, in the easiest direction": {"r²SCAN+rVV10": 0.887, "rev-vdW-DF2": 1.393, "PBEsol": 1.197, "HSE06": 0.528}, "barrier for hopping, in any other direction": {"r²SCAN+rVV10": 1.827, "rev-vdW-DF2": 2.387, "PBEsol": 2.34, "HSE06": 1.354}, "adsorption energy": {"r²SCAN+rVV10": -3.999, "rev-vdW-DF2": -4.808, "PBEsol": -4.909, "HSE06+D3(BJ)": -3.608}, "adsorption energy in the rearranged structure": {"r²SCAN+rVV10": -4.32}}, "agreement_between_methods": ["The barrier for hopping spans 0.865 eV among these 4 methods, or 86% of their mean size.", "The adsorption energy spans 1.301 eV among these 4 methods, or 30% of their mean size.", "They agree on the sign of each energy that more than one of them gives."], "rates_per_second": {"about": "At 25, 100, 250 and 400 °C, for crossing one copy of that saddle from the site that its barrier counts from, by transition-state theory with no tunnelling or recrossing. Every method takes r²SCAN+rVV10's prefactors, which treat the adatom alone, on a held slab, as a quantum harmonic oscillator. The prefactors haven't been checked against measurements, and an error of 0.1 eV in a barrier changes a rate 49-fold at 25 °C and 5.6-fold at 400 °C.", "hopping, in the easiest direction": {"prefactor": "1.2e13, 1.1e13, 1.1e13, 1.1e13 (from vibrations of 6.2, 8.3 and 8.6 THz at the site, and 5.6 and 7.4 THz across the saddle)", "r²SCAN+rVV10": "1.2e-2, 1.2e1, 3.1e4, 2.5e6", "rev-vdW-DF2": "3.3e-11, 1.7e-6, 4.2e-1, 4.0e2", "PBEsol": "6.9e-8, 7.7e-4, 3.2e1, 1.2e4", "HSE06": "1.4e4, 8.4e5, 9.0e7, 1.2e9", "fastest_over_slowest": "4.2e14, 4.8e11, 2.2e8, 3.0e6"}, "hopping, in any other direction": {"prefactor": "1.6e13, 1.5e13, 1.5e13, 1.5e13 (from vibrations of 6.2, 8.3 and 8.6 THz at the site, and 4.5 and 6.9 THz across the saddle)", "r²SCAN+rVV10": "2.1e-18, 3.2e-12, 3.7e-5, 3.1e-1", "rev-vdW-DF2": "7.2e-28, 8.9e-20, 1.5e-10, 2.0e-5", "PBEsol": "4.5e-27, 3.8e-19, 4.2e-10, 4.4e-5", "HSE06": "2.1e-10, 7.9e-6, 1.3e0, 1.1e3", "fastest_over_slowest": "2.9e17, 8.9e13, 8.9e9, 5.4e7"}}, "routes_in_r²SCAN+rVV10": {"barrier for hopping, in the easiest direction": "The route runs along the [1-10] chains. On the corrected potential the route has 4 moves, of 0.4, 2.6, 2.6 and 0.4 Å, and advances by (-4.2, 0.0) Å.", "barrier for hopping, in any other direction": "The route runs across the [1-10] chains. On the corrected potential the route has 3 moves, of 4.6, 2.6 and 0.4 Å, and advances by (-4.2, -5.9) Å."}, "sites_and_saddles_in_r²SCAN+rVV10": {"lowest site": {"nearest_neighbours_A": "1 P at 2.34, 2 P at 2.38, 1 In at 2.84, 2 In at 3.00", "height_over_the_clean_slab's_outermost_atom_A": -0.41, "most_displaced_atom_of_the_slab": "In, by 1.37 Å, with its neighbours 1 P at 2.76, 2 P at 2.95, 1 Ti at 3.58 Å", "adatom's_Bader_charge_e": 1.39, "adatom's_Hirshfeld_moment_muB": 0.0, "highest_filled_and_lowest_empty_level_at_the_sampled_k_points_from_the_vacuum_eV": {"r²SCAN+rVV10": [-5.18, -4.15], "HSE06+D3(BJ)": [-5.33, -3.87]}, "atoms_around_the_adatom_A": "Ti 0.00 0.00 0.00; P 0.00 1.26 -1.97; P 1.95 -1.34 0.27; P -1.95 -1.34 0.27; In 0.00 2.81 0.43; In -2.18 -0.19 -2.05; In 2.18 -0.19 -2.05; In 0.00 -3.48 0.85"}, "saddle of the hop in the easiest direction": {"energy_over_the_lowest_site_eV": 0.887, "nearest_neighbours_A": "1 P at 2.46, 1 P at 2.53, 1 In at 2.71, 1 In at 2.94", "height_over_the_clean_slab's_outermost_atom_A": -0.0, "most_displaced_atom_of_the_slab": "In, by 1.09 Å, with its neighbours 1 P at 2.51, 1 P at 2.71, 1 Ti at 2.71 Å", "adatom's_Bader_charge_e": 1.16, "adatom's_Hirshfeld_moment_muB": 1.71, "cell's_moment_muB": 2.0, "highest_filled_and_lowest_empty_level_at_the_sampled_k_points_from_the_vacuum_eV": {"r²SCAN+rVV10": [-4.56, -3.65], "HSE06+D3(BJ)": [-4.85, -3.45]}, "adatom's_rough_share_of_the_motion_along_the_path": 0.81, "atoms_around_the_adatom_A": "Ti 0.00 0.00 0.00; P -0.90 0.53 -2.23; P 1.16 -2.25 -0.15; In -1.45 2.27 0.29; In 1.21 -0.97 -2.50; P 0.95 3.48 0.02; P -2.95 -2.20 0.01; In -0.97 -3.54 -0.68; In -2.96 -0.95 -2.26; In 3.06 2.34 -0.59; P 3.27 0.51 -2.35"}, "saddle of the hop in another direction": {"energy_over_the_lowest_site_eV": 1.827, "nearest_neighbours_A": "1 P at 2.34, 1 In at 2.72", "height_over_the_clean_slab's_outermost_atom_A": 1.86, "most_displaced_atom_of_the_slab": "In, by 0.78 Å", "adatom's_Bader_charge_e": 0.84, "adatom's_Hirshfeld_moment_muB": 2.18, "cell's_moment_muB": 2.0, "highest_filled_and_lowest_empty_level_at_the_sampled_k_points_from_the_vacuum_eV": {"r²SCAN+rVV10": [-4.27, -3.09], "HSE06+D3(BJ)": [-4.38, -2.83]}, "adatom's_rough_share_of_the_motion_along_the_path": 0.9, "atoms_around_the_adatom_A": "Ti 0.00 0.00 0.00; P 0.89 0.55 -2.09; In -1.36 -1.20 -2.02; P -3.25 0.59 -1.84; In 3.06 -0.65 -2.51; In 0.82 2.00 -4.19"}, "rearranged structure": {"energy_over_the_lowest_site_eV": -0.321, "nearest_neighbours_A": "2 P at 2.44, 1 P at 2.49, 1 In at 3.03", "height_over_the_clean_slab's_outermost_atom_A": -0.41, "most_displaced_atom_of_the_slab": "In, by 3.25 Å, with its neighbours 2 P at 2.98, 1 Ti at 3.03 Å", "adatom's_Bader_charge_e": 1.32, "adatom's_Hirshfeld_moment_muB": 1.37, "cell's_moment_muB": 2.0, "highest_filled_and_lowest_empty_level_at_the_sampled_k_points_from_the_vacuum_eV": {"r²SCAN+rVV10": [-4.35, -3.62]}, "atoms_around_the_adatom_A": "Ti 0.00 0.00 0.00; P -2.05 1.27 0.41; P 2.05 1.27 0.41; P 0.00 -1.67 -1.84; In 0.00 -2.65 1.47; In 2.06 2.52 -1.79; In -2.06 2.52 -1.79; In 0.00 -0.30 -3.97; In -4.16 0.10 -0.20; In 4.16 0.10 -0.20"}}, "clean_surface": {"band_edges_on_a_Γ_centred_2x2_mesh_from_the_vacuum_eV": {"r²SCAN+rVV10": [-5.41, -4.07], "HSE06+D3(BJ)": [-5.6, -3.91]}, "the_same_at_the_k_points_of_the_adatom's_runs,_which_can_miss_the_edges": {"r²SCAN+rVV10": [-5.66, -3.79], "HSE06+D3(BJ)": [-5.86, -3.61]}}, "free_atom": {"moment_muB": {"r²SCAN+rVV10": 4.0, "rev-vdW-DF2": 3.5, "PBEsol": 4.0, "HSE06+D3(BJ)": 2.0}, "note": "Each is that method's lowest state, while the real atom has 2 unpaired electrons (by ASE's table)."}, "notes_on_the_results": {"doubts": ["In PBEsol another search's lowest site relaxed into a rearranged structure, 0.04 eV under its own. So its barriers are those of a metastable adatom.", "The search met a structure in which the atom has gone beneath the surface, or displaced or reacted with its atoms, and which is 0.32 eV lower in r²SCAN+rVV10. So any barriers are those of a metastable adatom, and the barrier to that structure, which wasn't calculated, may be lower.", "At the lowest site the atom lies within the top layers, with six or more of their atoms around it, so it is no ordinary adatom.", "In r²SCAN+rVV10, rev-vdW-DF2, PBEsol and HSE06+D3(BJ) the spin differs between a site and its saddle. The barrier assumes that it changes freely, and a crossing of the two states elsewhere on the path could lie higher."]}, "run_times": ["r²SCAN+rVV10 relaxation of a clean slab (60 atoms): 77 s on 16 vCPUs (AMD EPYC).", "search for sites and paths on the learned potential PET-MAD-S v1.6.0 (61 atoms): 671 s on 8 vCPUs (AMD EPYC).", "r²SCAN+rVV10 single points that steer the search in the DFT code, 12 runs (61 atoms): 81 to 843 s each on 16 vCPUs (AMD EPYC, AMD EPYC 9755, Intel Xeon).", "search for sites and paths on the learned potential PET-MAD-S v1.6.0, corrected to the DFT points so far, 6 runs (61 atoms): 121 to 2,265 s each on 8 vCPUs (AMD EPYC, Intel Xeon).", "r²SCAN+rVV10 points that settle a minimum, and its search for lower states, in the DFT code, 3 runs (61 atoms): 343 to 648 s each on 16 vCPUs (AMD EPYC, Intel Xeon).", "r²SCAN+rVV10 points that settle a saddle, and its search for lower states, in the DFT code, 3 runs (61 atoms): 382 to 1,069 s each on 16 vCPUs (Intel Xeon).", "r²SCAN+rVV10 single point of a clean slab, with the search for lower states, in the DFT code (60 atoms): 274 s on 16 vCPUs (Intel Xeon).", "r²SCAN+rVV10 states of a free atom in the DFT code (1 atoms): 146 s on 8 vCPUs (AMD EPYC).", "r²SCAN+rVV10 single point of a clean slab, for its band edges, in the DFT code (60 atoms): 9 s on one H200.", "r²SCAN+rVV10 single points for the adatom's vibrations in the DFT code, 3 runs (61 atoms): 109 to 1,164 s each on 16 vCPUs (AMD EPYC, AMD EPYC 9755, Intel Xeon).", "rev-vdW-DF2 relaxation of a clean slab, 2 runs (60 atoms): 17 to 62 s each on 16 vCPUs (AMD EPYC).", "rev-vdW-DF2 single point of a clean slab, with the search for lower states, in the DFT code (60 atoms): 73 s on 16 vCPUs (AMD EPYC).", "rev-vdW-DF2 states of a free atom in the DFT code (1 atoms): 72 s on 8 vCPUs (AMD EPYC).", "rev-vdW-DF2 points that settle a minimum, and its search for lower states, in the DFT code (61 atoms): 410 s on 16 vCPUs (Intel Xeon).", "rev-vdW-DF2 points that settle a saddle, and its search for lower states, in the DFT code, 2 runs (61 atoms): 226 to 360 s each on 16 vCPUs (AMD EPYC).", "PBEsol relaxation of a clean slab, 2 runs (60 atoms): 11 to 44 s each on 16 vCPUs (AMD EPYC).", "PBEsol single point of a clean slab, with the search for lower states, in the DFT code (60 atoms): 38 s on 16 vCPUs (AMD EPYC).", "PBEsol states of a free atom in the DFT code (1 atoms): 24 s on 8 vCPUs (AMD EPYC).", "PBEsol points that settle a minimum, and its search for lower states, in the DFT code (61 atoms): 161 s on 16 vCPUs (Intel Xeon).", "PBEsol points that settle a saddle, and its search for lower states, in the DFT code, 2 runs (61 atoms): 193 to 408 s each on 16 vCPUs (AMD EPYC, Intel Xeon).", "HSE06+D3(BJ) single point of a clean slab, with the search for lower states, in the DFT code (60 atoms): 29 s on one H200.", "HSE06+D3(BJ) states of a free atom in the DFT code (1 atoms): 34 s on 8 vCPUs (AMD EPYC).", "HSE06+D3(BJ) single point of a clean slab, for its band edges, in the DFT code (60 atoms): 9 s on one H200.", "HSE06+D3(BJ) single points, with the search for lower states, in the DFT code (61 atoms): 98 s on one H100.", "rev-vdW-DF2 points that settle a minimum, and its search for lower states, in the DFT code (61 atoms): 57 s on one H100.", "PBEsol points that settle a minimum, and its search for lower states, in the DFT code (61 atoms): 40 s on one H100."]}